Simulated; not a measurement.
{"formula": "CoNiIr4", "space_group": "Cmc2_1", "property": "altermagnetism and spin splitting", "method": {"name": "r²SCAN", "program": "dft", "known_error": "Its classing of a given order agreed with a second analysis for all 137 antiferromagnets in our tests, so it is as sure as the calculated order and structure."}, "notes": ["The values leave out spin–orbit coupling.", "The remaining notes are on the crystal's structure and ground state.", "r²SCAN puts the magnetic metals Cr, Fe and Co too low in energy beside many of their compounds, so one that has been made can seem unstable, most of all where that element is among its competing phases.", "r²SCAN can give a metal moments that are too large, or that the real one lacks, and can choose the wrong order."], "caution": "Some of these results are doubtful; see the notes after them.", "values": {"is_altermagnet": false, "largest_spin_moment_within_a_sphere_μB": 1.92, "best_other_order_less_best_altermagnet_meV_per_magnetic_atom": -3.9}, "structure": {"cell": {"a": 3.75, "b": 11.136, "c": 7.573}, "sites": [["Co", "4a", 0, 0.1653, 0], ["Ni", "4a", 0, 0.3342, 0.2497], ["Ir", "4a", 0, 0.0009, 0.7498], ["Ir", "4a", 0, 0.1712, 0.4995], ["Ir", "4a", 0, 0.3308, 0.7514], ["Ir", "4a", 0, 0.4997, 0.5002]], "relaxed_in": "r²SCAN", "starting_structure": "a calculated one from the Alexandria database"}, "ground_state": {"method": "r²SCAN", "program": "dft", "energy_above_hull_meV_per_atom": 57, "magnetic_order": "antiferromagnetic"}, "notes_on_the_results": {"notes": ["In the calculated order, spins are parallel out to 4.63 Å, and opposed in all of the Co–Co pairs at 5.28 Å and in all at 5.88 Å. The real crystal's pattern can be another.", "It isn't an altermagnet, since a translation takes one spin's atoms to the other's, which makes the two spins' bands the same at every k-point. Of the orders that were searched, the best altermagnet lies within 4 meV per Co of it, which is too close to rank."]}}